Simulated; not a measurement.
{"formula": "Ti2Rh3Zn", "space_group": "P-3m1", "property": "Bader charges", "method": {"name": "r²SCAN, with Bader's analysis of the density", "program": "our DFT code", "known_error": "In our tests on over 100 crystals, our DFT code's and VASP's mean charges of an element differed by 0.01 e in the median, and by about 0.3 e at most, in perchlorates, where our DFT code's match a calculation with all the electrons."}, "notes": ["Sites are numbered by element in the order of the structure's list, and are given only where an element's atoms differ by 0.05 e or more.", "A Bader charge is not an oxidation state: in a salt it's usually smaller, and in an alloy it also counts how the atoms share the space.", "Our own script averages the atoms' charges, and gives any maximum of the density on a bond between two like atoms of a non-metal or metalloid to those atoms.", "Electrons between the atoms, as in an electride, count as an atom's unless the density has a maximum there."], "structure": {"cell": {"a": 4.31, "c": 10.579}, "sites": [["Ti", "1a", 0, 0, 0], ["Ti", "1b", 0, 0, 0.5], ["Ti", "2d", "1/3", "2/3", 0.1795], ["Rh", "2c", 0, 0, 0.2459], ["Rh", "2d", "1/3", "2/3", 0.4191], ["Rh", "2d", "1/3", "2/3", 0.923], ["Zn", "2d", "1/3", "2/3", 0.6674]], "relaxed_in": "r²SCAN", "starting_structure": "a calculated one from the Alexandria database"}, "values": {"mean_charges_e": {"Ti": 1.52, "Rh": -1.1, "Zn": 0.25}, "charges_of_unlike_sites_e": {"Rh1": -1.12, "Rh2": -0.95, "Rh3": -1.22}, "mean_basin_volumes_Å3": {"Ti": 9.1, "Rh": 18.4, "Zn": 11.5}}, "ground_state": {"method": "r²SCAN", "program": "our DFT code", "energy_above_hull_meV_per_atom": 16, "magnetic_order": "none"}, "run_times": {"this_property": ["Our DFT code, r²SCAN single point with Bader charges (12 atoms, 576 k-points): 37 s on 4 vCPUs (AMD EPYC)."]}}